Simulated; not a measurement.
{"formula": "ScGa6", "space_group": "P4/nbm", "property": "relaxed structure and formation energy", "method": {"name": "r²SCAN", "program": "dft", "known_error": "On alloys and other crystals with few anions or none in our tests, it missed measured formation enthalpies by 0.05 eV per atom and volumes by 1.5% on average. Its competing phases and elements may have used any of our builds. Put on one zero, their energies agreed within 0.13 meV per atom in nine of ten, but about one magnetic run in fifty ended in another state."}, "notes": ["A learned potential took the relaxation's first steps, and DFT finished it. No distortion of lower symmetry was looked for, except any that an order of spins or orbitals brings, so the crystal may be unstable against one.", "The hull is built from a list of measured and predicted phases of these elements, in the same method. Most of those were relaxed by a learned potential and then loosely by DFT, which in a few left the potential's cell as it was.", "In our tests the cohesive energies of 22 transition metals missed by 0.4 eV per atom on average, and a compound carries its elements' errors in proportion.", "The states at the Fermi level are averaged over about 0.1 eV.", "A label such as Ga1 counts that element's sites, in the structure's order.", "The formation energy is relative to hcp Sc (ferromagnetic in r²SCAN, unlike the real metal; the moments lower that metal by about 40 meV per Sc atom) and α-Ga.", "Our list of phases has no other structure of this formula, so none was compared."], "structure": {"origin_choice": 2, "cell": {"a": 5.846, "c": 7.356}, "sites": [["Sc", "2c", 0.75, 0.25, 0], ["Ga", "4g", 0.25, 0.25, 0.1614], ["Ga", "8m", 0.0768, 0.9232, 0.351]], "relaxed_in": "r²SCAN", "before_relaxation": {"source": "a guess, made by putting other elements into another crystal's structure, and relaxing or resizing it with learned potentials", "space_group": "P4/nbm", "origin_choice": 2, "cell": {"a": 5.872, "c": 7.302}, "sites": [["Sc", "2c", 0.75, 0.25, 0], ["Ga", "4g", 0.25, 0.25, 0.1625], ["Ga", "8m", 0.0755, 0.9245, 0.35]]}}, "values": {"formation_energy_eV_per_atom": -0.244, "energy_above_hull_meV_per_atom": 49, "cohesive_energy_eV_per_atom": 3.25, "band_gap_eV": 0.0, "states_at_fermi_level_per_eV_per_atom": 0.18, "unenhanced_sommerfeld_coefficient_mJ_per_K2_per_mol_of_atoms": 0.43, "density_g_per_cm3": 6.12, "volume_Å3_per_atom": 17.96, "magnetic_order": "none", "dimensions_of_bonding": 3, "is_polar": false, "nearest_neighbours_Å": {"Ga–Ga": 2.37, "Sc–Ga": 2.95}, "neighbours": {"Sc": "12 Ga (4 at 2.95 and 8 at 3.15 Å)", "Ga1": "5 Ga (1 at 2.37 and 4 at 2.57 Å) and 4 Sc at 3.15 Å", "Ga2": "10 Ga at 2.53 to 3.06 Å and 1 Sc at 2.95 Å"}, "lowest_mixture_of_other_formulas": [{"formula": "ScGa3", "space_group": "Pm-3m", "share_of_atoms": 0.571, "formation_energy_eV_per_atom": -0.513, "structure_is_from": "the Materials Project"}, {"formula": "Ga", "share_of_atoms": 0.429}], "energy_above_that_mixture_meV_per_atom": 49}, "notes_on_the_results": {"notes": ["The relaxed crystal is itself among the listed phases, one built by analogy with a form of YGa₆.", "No lower state came from starting with parallel or opposed spins.", "Its electrons could fill whole bands, but these overlap the next by at least 1.27 eV."]}, "run_times": {"relaxation_and_ground_state": ["The learned potential PET-MAD, first guess at the structure, which DFT may not use (14 atoms): 12 s on 4 vCPUs (AMD EPYC).", "r²SCAN single point, 7 runs (14 atoms): from 8 s (144 k-points, light settings) to 36 s (150 k-points, spin-polarised, light settings) on 4 vCPUs (Intel Xeon), summing to 2.3 min.", "r²SCAN single point, 4 runs (28 atoms, spin-polarised, light settings): from 14 s (75 k-points) to 18 s (72 k-points) on 16 vCPUs (Intel Xeon), summing to 67 s.", "r²SCAN relaxation (14 atoms, 150 k-points, 6 steps): 20 s on 16 vCPUs (Intel Xeon).", "r²SCAN single point with band energies (14 atoms, 192 k-points, bands at 90 k-points): 18 s on 16 vCPUs (Intel Xeon).", "Together these used 38 vCPU-minutes."]}}